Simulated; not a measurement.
{"material": "ZrO2, as a (101) film at +2% biaxial strain", "wanted": "its permittivity, stiffness and piezoelectric constants", "series": ["ZrO2, in a cell of 32 formula units, as a film at +2% strain: the film's plane changes", "Fluorite oxides, in a cell of 32 formula units, as a (101) film at +2% strain: the host changes", "ZrO2, in a cell of 32 formula units, as a (101) film: the strain changes"], "method": "Plane-wave PAW DFT in our DFT code, at 0 K, in a neutral periodic cell of 32 formula units, Zr32O64, with a smooth cutoff centred at 570 eV (510 in HSE06). Structures were searched with the learned potential PET-MAD, and relaxed on the forces of r²SCAN+rVV10. The film is a bulk cell with no surfaces, whose plane is held at this strain from the same composition's stress-free polar phase (positive is tensile). It can stretch and shear out of that plane. The other phases are clamped to that plane, each in the lowest of the orientations that fit it best. One that wasn't found may last in an orientation that fits less well. Values in r²SCAN, PBEsol and LDA are each relaxed again in that functional, on its own lattice. Gaps are between the last filled and the first empty level on four k-points that include Γ, after a search for lower electronic states, and HSE06's are on the r²SCAN+rVV10 structures. Optical permittivities and Born charges are by perturbation theory, on k-points that our DFT code refines. The ions' harmonic response, the stiffness and the Berry phases are by finite differences on the k-point (¼, ¼, ¼).", "definitions": "Permittivities are relative and at fixed strain, stiffnesses are at fixed field, and piezoelectric constants are the proper ones. All are those of one domain, with no part from moving walls, hopping defects or a change of phase. Axes 1, 2 and 3 are x, y and z, which lie along or near each cell's a, b and c. In the polar phase a is the long axis, and c points along the polarisation as counted from the fluorite structure. The tetragonal phase has a cell like the fluorite's, and its fourfold axis is that of its largest shift, which is usually a. d33f is along the normal of the film, with the plane across it clamped. A mean is a third of the trace. Stiffnesses are the slopes of the stress in the strained state, and C13 is that of σ3. The effective polar frequency is that at which one vibration with all the Born charges' strength would give the ions' part of the permittivity. The shifts are means along axis 3, for a field or a strain along it, and linearity is tested only there. Coordinations are Hoppe's effective ones.", "known_errors": ["Mean errors of r²SCAN+rVV10 against measurements at room temperature, with marks that were set beforehand: monoclinic and polar fluorites' static permittivity, 17% on 4 values (mark 25%); bulk yttria-stabilised zirconia's static permittivity, 21% on 4 values (mark 20%) and 44% on 1 change with doping, which misses; doped tetragonal and cubic films' static permittivity, 41% on 6 values (mark 25%), which misses; yttria-stabilised zirconia's optical permittivity, 9% on 1 value (mark 10%).", "For HfO2 and its alloys alone, the sizes were off by these amounts: static permittivity −31 to +145% (8 values).", "For ZrO2 and its alloys alone, the sizes were off by these amounts: static permittivity −11 to +27% (6 values); optical permittivity +9% (1 value).", "Laboratories differ by up to about half on these permittivities. Stiffnesses, piezoelectric constants, strained films and uncompensated vacancies weren't checked against measurements.", "Against denser k-meshes, in one or two doped cells, the semilocal permittivities, stiffnesses and e33 moved by 0.2% at most, and the shears' e by under 2%, but the one k-point splits tetragonal HfO2's two equal principal values by up to 6%.", "In 16 polar cells VASP, along our DFT code's patterns of shifts, differed on average by 2.9% in the ions' part of ε33, 3.7% in e33 and 0.6% in C33.", "In 3 doped hafnias, the standard deviation between two or three quasi-random arrangements was 0 to 2% in the monoclinic phase's mean static permittivity, 1 to 5% in the polar one's, 18 to 39% in the tetragonal one's and 7 to 43% in e33.", "In 5 doped zirconias, the standard deviation between two or three quasi-random arrangements was 0 to 1% in the monoclinic phase's mean static permittivity, 1 to 10% in the polar one's, 2 to 7% in the tetragonal one's and 3 to 32% in e33."], "phases": {"polar orthorhombic (Pca2₁)": {"mean_static_permittivity": {"r²SCAN+rVV10": 27.8, "r²SCAN": 29.0, "PBEsol": 29.3, "LDA": 27.0}, "static_permittivity_normal_to_the_film": {"r²SCAN+rVV10": 25.4, "r²SCAN": 26.4, "PBEsol": 26.5, "LDA": 24.6}, "static_permittivity_11_22_33": {"r²SCAN+rVV10": [22.2, 31.2, 29.9], "r²SCAN": [22.5, 33.0, 31.5], "PBEsol": [23.5, 33.6, 30.9], "LDA": [22.2, 30.6, 28.2]}, "mean_optical_permittivity": {"r²SCAN+rVV10": 5.06, "r²SCAN": 5.04, "PBEsol": 5.52, "LDA": 5.51}, "e33_C_per_m2": {"r²SCAN+rVV10": -1.7, "r²SCAN": -1.68, "PBEsol": -1.61, "LDA": -1.68}, "e31_C_per_m2": {"r²SCAN+rVV10": -2.48, "r²SCAN": -2.99, "PBEsol": -2.34, "LDA": -1.71}, "e32_C_per_m2": {"r²SCAN+rVV10": -1.92, "r²SCAN": -2.08, "PBEsol": -1.83, "LDA": -1.61}, "e15_C_per_m2": {"r²SCAN+rVV10": -0.32, "r²SCAN": -0.39, "PBEsol": -0.33, "LDA": -0.22}, "e24_C_per_m2": {"r²SCAN+rVV10": 0.79, "r²SCAN": 0.78, "PBEsol": 0.85, "LDA": 0.87}, "d33f_pm_per_V": {"r²SCAN+rVV10": -2.87, "r²SCAN": -3.15, "PBEsol": -2.7, "LDA": -2.16}, "C11_C22_C33_GPa": {"r²SCAN+rVV10": [311, 385, 370], "r²SCAN": [276, 379, 371], "PBEsol": [305, 373, 358], "LDA": [353, 396, 372]}, "C23_C13_C12_GPa": {"r²SCAN+rVV10": [116, 86, 104], "r²SCAN": [113, 73, 86], "PBEsol": [115, 88, 105], "LDA": [126, 108, 129]}, "C44_C55_C66_GPa": {"r²SCAN+rVV10": [79, 70, 107], "r²SCAN": [77, 59, 100], "PBEsol": [74, 65, 102], "LDA": [79, 77, 114]}, "gap_eV": {"r²SCAN+rVV10": 4.34, "r²SCAN": 4.36, "PBEsol": 3.81, "LDA": 3.82, "HSE06": 5.48}, "lattice_constants_A": {"r²SCAN+rVV10": [5.282, 5.162, 5.091], "r²SCAN": [5.299, 5.173, 5.103], "PBEsol": [5.265, 5.152, 5.078], "LDA": [5.219, 5.117, 5.041]}, "what_explains_them_in_r²SCAN+rVV10": {"angles_deg": [90.0, 92.1, 90.0], "volume_per_cation_site_A3": 34.68, "density_g_per_cm3": 5.901, "by_element": {"Zr": {"coordination": 6.7, "bond_A": 2.156, "bader_charge_e": 2.69, "mean_born_charge_e": 5.38, "shift_against_O_pm_per_MV_per_cm": 1.03, "shift_against_O_pm_per_percent_of_strain": -1.23}, "O": {"coordination": 3.4, "bond_A": 2.156, "bader_charge_e": -1.35, "mean_born_charge_e": -2.69}}, "mean_stress_in_the_plane_GPa": 6.6, "anions'_mean_polar_shift_A": 0.264, "effective_polar_frequency_per_cm": 285, "ions'_part_of_the_permittivity_33": {"linear": 24.9, "between fields of ±1 MV/cm": 24.9}, "with_the_ions_clamped": {"e33_C_per_m2": 0.64, "C33_GPa": 413}, "ions'_part_of_e33_C_per_m2": {"linear": -2.35, "between strains of ±0.5%": -2.35}}}, "tetragonal (P4₂/nmc)": {"orientation": "It has its fourfold axis at about 45° to the film's normal.", "mean_static_permittivity": {"r²SCAN+rVV10": 47.5, "r²SCAN": 50.0, "PBEsol": 49.3, "LDA": 42.7}, "static_permittivity_normal_to_the_film": {"r²SCAN+rVV10": 38.4, "r²SCAN": 40.7, "PBEsol": 39.6, "LDA": 34.0}, "static_permittivity's_principal_values": {"r²SCAN+rVV10": [17.5, 60.2, 64.8], "r²SCAN": [17.4, 63.6, 68.9], "PBEsol": [18.6, 61.8, 67.4], "LDA": [19.1, 52.1, 56.9]}, "mean_optical_permittivity": {"r²SCAN+rVV10": 5.07, "r²SCAN": 5.04, "PBEsol": 5.54, "LDA": 5.55}, "gap_eV": {"r²SCAN+rVV10": 4.48, "r²SCAN": 4.49, "PBEsol": 3.91, "LDA": 3.88, "HSE06": 5.6}, "lattice_constants_A": {"r²SCAN+rVV10": [5.079, 5.162, 5.231], "r²SCAN": [5.087, 5.173, 5.25], "PBEsol": [5.066, 5.152, 5.208], "LDA": [5.034, 5.117, 5.146]}, "share_of_Hf_and_Zr_with_eight_bonds_of_those_that_vacancies_allow": {"r²SCAN+rVV10": 1.0, "r²SCAN": 1.0, "PBEsol": 1.0, "LDA": 1.0}, "what_explains_them_in_r²SCAN+rVV10": {"angles_deg": [90.0, 92.8, 90.0], "volume_per_cation_site_A3": 34.25, "density_g_per_cm3": 5.975, "by_element": {"Zr": {"coordination": 6.4, "bond_A": 2.151, "bader_charge_e": 2.7, "mean_born_charge_e": 5.41, "shift_against_O_pm_per_MV_per_cm": 0.51}, "O": {"coordination": 3.2, "bond_A": 2.151, "bader_charge_e": -1.35, "mean_born_charge_e": -2.7}}, "mean_stress_in_the_plane_GPa": 4.5, "anions'_mean_tetragonal_shift_along_a_b_c_A": [0.0, 0.0, 0.29], "effective_polar_frequency_per_cm": 210, "ions'_part_of_the_permittivity_33": {"linear": 13.0, "between fields of ±1 MV/cm": 13.0}}}, "monoclinic (P2₁/c)": {"orientation": "It has its long axis (when stress-free) at about 45° to the film's normal, its twofold axis in the film's plane and the normal within its obtuse angle.", "mean_static_permittivity": {"r²SCAN+rVV10": 20.4, "r²SCAN": 20.6, "PBEsol": 21.1, "LDA": 20.0}, "static_permittivity_normal_to_the_film": {"r²SCAN+rVV10": 22.4, "r²SCAN": 22.4, "PBEsol": 22.8, "LDA": 21.6}, "static_permittivity's_principal_values": {"r²SCAN+rVV10": [18.4, 20.0, 22.9], "r²SCAN": [18.1, 20.6, 23.2], "PBEsol": [18.5, 20.9, 23.8], "LDA": [18.1, 19.6, 22.4]}, "mean_optical_permittivity": {"r²SCAN+rVV10": 5.04, "r²SCAN": 5.0, "PBEsol": 5.47, "LDA": 5.46}, "gap_eV": {"r²SCAN+rVV10": 4.52, "r²SCAN": 4.51, "PBEsol": 3.96, "LDA": 4.0, "HSE06": 5.61}, "lattice_constants_A": {"r²SCAN+rVV10": [5.038, 5.162, 5.121], "r²SCAN": [5.042, 5.173, 5.149], "PBEsol": [5.021, 5.152, 5.113], "LDA": [4.993, 5.117, 5.056]}, "what_explains_them_in_r²SCAN+rVV10": {"angles_deg": [90.0, 94.6, 90.0], "volume_per_cation_site_A3": 33.19, "density_g_per_cm3": 6.166, "by_element": {"Zr": {"coordination": 6.7, "bond_A": 2.126, "bader_charge_e": 2.68, "mean_born_charge_e": 5.33, "shift_against_O_pm_per_MV_per_cm": 0.6}, "O": {"coordination": 3.4, "bond_A": 2.122, "bader_charge_e": -1.34, "mean_born_charge_e": -2.67}}, "mean_stress_in_the_plane_GPa": -9.9, "effective_polar_frequency_per_cm": 353, "ions'_part_of_the_permittivity_33": {"linear": 14.6, "between fields of ±1 MV/cm": 14.6}}}}, "changes": {"from": "ZrO2, as a (101) film at 0% biaxial strain", "the polar phase's static permittivity normal to the film": {"r²SCAN+rVV10": 1.3, "r²SCAN": 1.6, "PBEsol": 1.4, "LDA": 1.1, "methods_agree_on_the_sign": "yes"}, "the polar phase's e33, in C/m²": {"r²SCAN+rVV10": -0.04, "r²SCAN": -0.19, "PBEsol": -0.05, "LDA": 0.1, "methods_agree_on_the_sign": "no"}, "the polar phase's d33 with its plane clamped, in pm/V": {"r²SCAN+rVV10": 1.27, "r²SCAN": 1.39, "PBEsol": 1.34, "LDA": 1.33, "methods_agree_on_the_sign": "yes"}, "the tetragonal phase's static permittivity normal to the film, with its fourfold axis at about 45° to the film's normal": {"r²SCAN+rVV10": -2.2, "r²SCAN": -5.7, "PBEsol": -3.4, "LDA": -0.8, "methods_agree_on_the_sign": "yes"}}, "r²SCAN+rVV10_structure_of_the_polar_phase": {"cell_A": [[10.562, -0.001, -0.189], [0.0, 10.324, 0.0], [-0.19, -0.001, 10.18]], "fractional_positions": {"Zr": "0.9854 0.9910 0.0007; 0.9854 0.9910 0.5007; 0.0146 0.7558 0.7492; 0.0146 0.7558 0.2492; 0.9854 0.4910 0.0007; 0.9854 0.4910 0.5007; 0.0146 0.2558 0.7492; 0.0146 0.2558 0.2492; 0.7646 0.9943 0.7492; 0.7646 0.9943 0.2492; 0.7354 0.7589 0.0007; 0.7354 0.7589 0.5007; 0.7646 0.4943 0.7492; 0.7646 0.4943 0.2492; 0.7354 0.2589 0.0007; 0.7354 0.2589 0.5007; 0.4854 0.9910 0.0007; 0.4854 0.9910 0.5007; 0.5146 0.7558 0.7492; 0.5146 0.7558 0.2492; 0.4854 0.4910 0.0007; 0.4854 0.4910 0.5007; 0.5146 0.2558 0.7492; 0.5146 0.2558 0.2492; 0.2646 0.9943 0.7492; 0.2646 0.9943 0.2492; 0.2354 0.7589 0.0007; 0.2354 0.7589 0.5007; 0.2646 0.4943 0.7492; 0.2646 0.4943 0.2492; 0.2354 0.2589 0.0007; 0.2354 0.2589 0.5007", "O": "0.8615 0.8591 0.8741; 0.8860 0.8588 0.6241; 0.8615 0.8591 0.3741; 0.8860 0.8588 0.1241; 0.9328 0.5930 0.8243; 0.8197 0.5930 0.5739; 0.9328 0.5930 0.3243; 0.8197 0.5930 0.0739; 0.8615 0.3591 0.8741; 0.8860 0.3588 0.6241; 0.8615 0.3591 0.3741; 0.8860 0.3588 0.1241; 0.9328 0.0930 0.8243; 0.8197 0.0930 0.5739; 0.9328 0.0930 0.3243; 0.8197 0.0930 0.0739; 0.6115 0.8909 0.8742; 0.6359 0.8912 0.6241; 0.6115 0.8909 0.3742; 0.6359 0.8912 0.1241; 0.6828 0.6570 0.8242; 0.5697 0.6571 0.5739; 0.6828 0.6570 0.3242; 0.5697 0.6571 0.0739; 0.6115 0.3909 0.8742; 0.6359 0.3912 0.6241; 0.6115 0.3909 0.3742; 0.6359 0.3912 0.1241; 0.6828 0.1570 0.8242; 0.5697 0.1571 0.5739; 0.6828 0.1570 0.3242; 0.5697 0.1571 0.0739; 0.3615 0.8591 0.8741; 0.3860 0.8588 0.6241; 0.3615 0.8591 0.3741; 0.3860 0.8588 0.1241; 0.4328 0.5930 0.8243; 0.3197 0.5930 0.5739; 0.4328 0.5930 0.3243; 0.3197 0.5930 0.0739; 0.3615 0.3591 0.8741; 0.3860 0.3588 0.6241; 0.3615 0.3591 0.3741; 0.3860 0.3588 0.1241; 0.4328 0.0930 0.8243; 0.3197 0.0930 0.5739; 0.4328 0.0930 0.3243; 0.3197 0.0930 0.0739; 0.1115 0.8909 0.8742; 0.1359 0.8912 0.6241; 0.1115 0.8909 0.3742; 0.1359 0.8912 0.1241; 0.1828 0.6570 0.8242; 0.0697 0.6571 0.5739; 0.1828 0.6570 0.3242; 0.0697 0.6571 0.0739; 0.1115 0.3909 0.8742; 0.1359 0.3912 0.6241; 0.1115 0.3909 0.3742; 0.1359 0.3912 0.1241; 0.1828 0.1570 0.8242; 0.0697 0.1571 0.5739; 0.1828 0.1570 0.3242; 0.0697 0.1571 0.0739"}}, "run_times": ["one phase's search with PET-MAD, and its r²SCAN+rVV10 relaxations in our DFT code, 3 runs (96 atoms): 53 to 91 s each on 4 vCPUs (AMD EPYC).", "one phase's r²SCAN+rVV10 relaxations in our DFT code as a clamped film, with starts and steps from PET-MAD, 3 runs (96 atoms): 46 to 196 s each on 8 vCPUs (Intel Xeon).", "r²SCAN+rVV10 relaxations and responses to fields and strains, for 3 phases, in our DFT code (96 atoms): 2,088 s on 16 vCPUs (AMD EPYC).", "the phases relaxed again in r²SCAN, in our DFT code, with steps from PET-MAD (96 atoms): 146 s on 8 vCPUs (Intel Xeon).", "r²SCAN relaxations and responses to fields and strains, for 3 phases, in our DFT code (96 atoms): 1,329 s on 16 vCPUs (AMD EPYC).", "the phases relaxed again in PBEsol, in our DFT code, with steps from PET-MAD (96 atoms): 126 s on 8 vCPUs (AMD EPYC).", "PBEsol relaxations and responses to fields and strains, for 3 phases, in our DFT code (96 atoms): 1,425 s on 16 vCPUs (Intel Xeon).", "the phases relaxed again in LDA, in our DFT code, with steps from PET-MAD (96 atoms): 92 s on 8 vCPUs (Intel Xeon).", "LDA relaxations and responses to fields and strains, for 3 phases, in our DFT code (96 atoms): 1,542 s on 16 vCPUs (Intel Xeon).", "HSE06 single points in our DFT code, with a search for lower electronic states (96 atoms): 458 s on 16 vCPUs (AMD EPYC)."]}